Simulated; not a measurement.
{"property": "adsorption energy", "adsorbate": "HCOOH", "adsorbate_name": "formic acid", "adsorbate_formula": "CH2O2", "surface": "bare W(110)", "series": ["Adsorption of the carboxylic acids, RCOOH, on bare W(110), changing the group R", "Adsorption of HCOOH on the close-packed faces of bare metals, changing the metal", "Adsorption of HCOOH on the metals, nitrides and oxides that meet in selective deposition, changing the surface"], "definition": "The energy of the slab with one adsorbate, less those of the relaxed clean slab and the free adsorbate, so that a negative one means binding. It has no zero-point, thermal or spin–orbit term.", "method": "Plane-wave PAW DFT, with a dipole correction and Gaussian smearing of 0.2 eV, extrapolated to none. r²SCAN+rVV10 relaxed the slabs at a cutoff of 570 eV with a Γ-centred 3×3 mesh. rev-vdW-DF2 and vdW-DF2 each relaxed the lowest structure and its references again, with no search of its own (so a looser form may be lower in it) and with the slab scaled to its own lattice, at 510 eV (570 for vdW-DF2). The free adsorbate is in a box, at Γ with 0.01 eV of smearing. The DFT code's cutoffs are the middle of a smooth edge, and its single points have its search for lower electronic states. The slab's runs have no spin.", "slab": "The slab was cut from the bulk crystal, with 4 atomic layers. The lowest 2 are held at the bulk's places. Its cell has 64 W, and one adsorbate on one side, which is 0.88 per nm².", "search": "The learned potential PET-MAD with D3 and another learned potential proposed poses from 208 starts and 48 further moves. DFT took a few steps in 10 trials, and went on to relax 3. The search was for the whole molecule, and didn't look for its reactions, whose products may lie much lower. Starts were put in contact, so a barrier may lie between the gas and a structure here.", "known_errors": "Against 16 measured energies of NH₃ and small organic molecules on Cu, Ag, Au and Pt, r²SCAN+rVV10 failed our check. It missed them by 0.22 eV on average (31% of their mean), always binding too strongly, and changes between like cases by 0.22 eV (42%). The other methods' errors in the energies were 11% in rev-vdW-DF2, 34% in vdW-DF2 and 55% in RPBE (4 cases). Against the RPA on its own structures, on Cu, Ru, Mo and TiN, r²SCAN+rVV10 bound molecules more strongly by 0.42 eV on average (44%, in 38 cases), and atoms and radicals by 0.45 eV (12%, in 17). rev-vdW-DF2 did so by 21% and 13%. In 70 random cases, two searches that were at least as thorough as this one differed by over 0.05 eV in five (by up to 1.2 eV, or about 50%), and in a sixth only one of them found a minimum with the molecule whole. So a lower structure is missed in a few per cent or more. In 25 cases, 1.3 to 2 times the area moved the energy by 0.02 eV on average (1%), and 0.19 at most. On ten metallic faces two more held layers moved CO's and O's energies by 0.06 eV on average (2%), and by 0.13 at most.", "adsorption_energy_eV": {"r²SCAN+rVV10": -2.1, "rev-vdW-DF2": -1.81, "vdW-DF2": -1.24}, "agreement": "The 3 functionals agree on the sign. They span 0.86 eV, or 41% of r²SCAN+rVV10's value.", "log10_of_the_desorption_rate_per_s": {"about": "Only an estimate, which takes the binding energy for the barrier. Its prefactor of 1e16 per second is assumed, and could be off by two or three powers of ten. Each 0.1 eV of error in the energy is about another, and r²SCAN+rVV10 mostly binds too strongly, so the true rate is probably higher, and may lie outside the range. A reaction may come first.", "150 °C": {"r²SCAN+rVV10": -9, "range_over_the_functionals": [-9, 1]}, "300 °C": {"r²SCAN+rVV10": -2, "range_over_the_functionals": [-2, 5]}}, "in_r²SCAN+rVV10": {"geometry": {"about": "A bond here is a distance within 0.4 Å of the sum of two covalent radii, or 0.3 Å with H.", "binding": "Its C is bonded to 1 W of the surface; 1 of its O is bonded to 2 W of the surface; 1 of its O is bonded to 1 W of the surface.", "bonds_to_the_surface": {"adsorbate C (which had bonds to 1 H and 2 O) to surface W": {"ang": [2.19], "bond_index_ICOBI": [0.59]}, "adsorbate O (which had bonds to 1 C) to surface W": {"ang": [2.11, 2.17], "bond_index_ICOBI": [0.42, 0.36]}, "adsorbate O (which had bonds to 1 C and 1 H) to surface W": {"ang": [2.22], "bond_index_ICOBI": [0.31]}}, "height_of_its_lowest_O_over_the_outermost_W_ang": 1.58, "its_most_changed_bonds_free_and_adsorbed_ang": {"C–O": [[1.197, 1.435], [1.343, 1.46]], "C–H": [[1.098, 1.092]], "O–H": [[0.97, 0.971]]}, "largest_move_in_the_slab_but_for_H_ang": {"W": 0.13}, "shortest_distance_to_its_periodic_images_ang": 8.58}, "parts_of_the_energy_eV": {"straining_the_slab": 0.27, "straining_the_adsorbate": 3.67, "joining_the_two_in_those_shapes": -6.04}, "rVV10's_term_within_the_whole_eV": -0.34, "bader_charges_e": {"net_on_the_adsorbate's_atoms": -1.07, "at_its_closest_bonds_before_and_after": {"adsorbate C (which had bonds to 1 H and 2 O)": [1.7, 0.59], "adsorbate O (which had bonds to 1 C)": [-1.21, -1.16], "adsorbate O (which had bonds to 1 C and 1 H)": [-1.15, -1.16], "surface W": [-0.06, 0.23]}}, "dipole_of_the_free_adsorbate_debye": 1.55, "work_function_clean_and_covered_eV": [4.99, 4.44], "d_band_centre_of_the_clean_site_from_the_fermi_level_eV": {"W": 0.0}, "vibrations": {"about": "Harmonic and unscaled. The slab is fixed. Modes against the surface are rough, and those under 100 cm⁻¹ aren't listed.", "free_per_cm": [3706, 3030, 1809, 1400, 1300, 1117, 1044, 693, 631], "adsorbed_per_cm": [3637, 3049, 1308, 1241, 1115, 873, 828, 579, 509, 503, 392, 344, 253, 189, 147], "change_of_zero_point_energy_on_adsorption_eV": 0.01}, "other_relaxed_structures": [{"binding": "1 of its O is bonded to 2 W of the surface; 1 of its O is bonded to 1 W of the surface; its C is bonded to 2 W of the surface.", "closest_bonds": ["adsorbate O (which had bonds to 1 C) to surface W, 2.07 Å", "adsorbate O (which had bonds to 1 C and 1 H) to surface W, 2.18 Å"], "energy_from_the_same_zero_eV": -1.91}, {"binding": "2 of its O are each bonded to 1 W of the surface; its C is bonded to 1 W of the surface.", "closest_bonds": ["adsorbate O (which had bonds to 1 C) to surface W, 1.99 Å", "adsorbate O (which had bonds to 1 C and 1 H) to surface W, 2.20 Å"], "energy_from_the_same_zero_eV": -1.9}], "structure": {"about": "In Å, from the slab's nearest atom, with z along the outward normal.", "cell_ang": [[10.951, 0.0, 0.0], [-3.65, 10.325, 0.0], [0.0, 0.0, 24.0]], "adsorbate": ["O -0.17 2.27 2.15", "C 1.24 1.93 1.92", "O 1.31 0.54 1.57", "H -0.61 1.59 2.68", "H 1.77 2.07 2.87"], "nearest_atoms_of_the_slab": ["W 0.00 0.00 0.00", "W 2.78 0.04 0.04", "W 1.91 2.74 0.00", "W -0.90 2.67 0.10", "W 0.95 -2.55 -0.05", "W -2.69 0.05 -0.03", "W 0.95 1.36 -2.16", "W 0.97 5.25 -0.04", "W 4.62 2.65 -0.03", "W -1.75 5.22 -0.03"]}}, "as_the_other_functionals_relaxed_it": {"rev-vdW-DF2": {"lattice_longer_by_percent": 0.3, "bond_from_its_C_to_W_ang": 2.2}, "vdW-DF2": {"lattice_longer_by_percent": 2.7, "bond_from_its_C_to_W_ang": 2.24}}, "orbital_levels_from_the_vacuum_eV": {"about": "An empty level within 1.2 eV of the vacuum is left out.", "r²SCAN+rVV10": {"free_adsorbate": {"highest_filled": -7.23}}}, "runs_below": "They are those on the slab with its adsorbate, and any that ran out of memory. The references' had like inputs, and are left out with their warnings. The first steps were stopped after six on purpose, which the DFT code can call a failure.", "run_times": ["relaxations with a learned potential, and not DFT (69 atoms): 26 s on one shared H100.", "search for poses with the learned potential PET-MAD-S 1.6.0 and D3 (69 atoms): 629 s on 16 vCPUs (AMD EPYC).", "r²SCAN+rVV10 first steps from several poses in the DFT code, 3 runs (69 atoms): 412 to 1,238 s each on 8 vCPUs (AMD EPYC).", "r²SCAN+rVV10 relaxation, 2 runs (69 atoms): 277 to 1,080 s each on 8 vCPUs (AMD EPYC, Intel Xeon).", "r²SCAN+rVV10 forces at displaced structures, for vibrations, in the DFT code (69 atoms): 3,370 s on 8 vCPUs (AMD EPYC).", "run in the DFT code that needed more memory: 375 s on 8 vCPUs (AMD EPYC).", "r²SCAN+rVV10 single point (69 atoms): 328 s on 16 vCPUs (AMD EPYC).", "r²SCAN+rVV10 single point, 2 runs (69 atoms): 247 to 355 s each on 8 vCPUs (AMD EPYC).", "rev-vdW-DF2 relaxation (69 atoms): 183 s on 8 vCPUs (AMD EPYC).", "rev-vdW-DF2 single point (69 atoms): 85 s on 8 vCPUs (AMD EPYC).", "vdW-DF2 relaxation (69 atoms): 238 s on 8 vCPUs (AMD EPYC).", "vdW-DF2 single point (69 atoms): 108 s on 8 vCPUs (AMD EPYC)."]}